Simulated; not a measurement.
{"formula": "Sc2SbN", "space_group": "P4/nmm", "property": "relaxed structure and formation energy", "method": {"name": "r²SCAN", "program": "dft", "known_error": "On compounds other than oxides and halides in our tests, it missed measured formation enthalpies by 0.06 eV per atom and volumes by 1.6% on average. Its competing phases and elements may have used any of our builds. Put on one zero, their energies agreed within 0.13 meV per atom in nine of ten, but about one magnetic run in fifty ended in another state."}, "notes": ["A learned potential took the relaxation's first steps, and DFT finished it. No distortion of lower symmetry was looked for, except any that an order of spins or orbitals brings, so the crystal may be unstable against one.", "The values with spin–orbit coupling rest on a further run, with no atom moved. All the others leave it out.", "The hull is built from a list of measured and predicted phases of these elements, in the same method. Most of those were relaxed by a learned potential and then loosely by DFT, which in a few left the potential's cell as it was.", "In our tests the cohesive energies of 22 transition metals missed by 0.4 eV per atom on average, and a compound carries its elements' errors in proportion.", "The states at the Fermi level are averaged over about 0.1 eV.", "A label such as Sc1 counts that element's sites, in the structure's order.", "The formation energy is relative to hcp Sc (ferromagnetic in r²SCAN, unlike the real metal; the moments lower that metal by about 40 meV per Sc atom), rhombohedral Sb and N₂ molecules.", "Our list of phases has no other structure of this formula, so none was compared."], "caution": "Some of these results are doubtful; see the notes after them.", "values": {"formation_energy_eV_per_atom": -1.564, "energy_above_hull_meV_per_atom": 86, "cohesive_energy_eV_per_atom": 5.41, "band_gap_eV": 0.0, "states_at_fermi_level_per_eV_per_atom": 0.1, "unenhanced_sommerfeld_coefficient_mJ_per_K2_per_mol_of_atoms": 0.23, "density_g_per_cm3": 5.01, "volume_Å3_per_atom": 18.71, "magnetic_order": "none", "formation_energy_with_spin_orbit_eV_per_atom": -1.565, "band_gap_with_spin_orbit_eV": 0.0, "states_at_fermi_level_with_spin_orbit_per_eV_per_atom": 0.1, "dimensions_of_bonding": 3, "is_polar": false, "nearest_neighbours_Å": {"Sc–N": 2.06, "Sc–Sb": 2.97}, "neighbours": {"Sc1": "4 N at 2.19 Å and 8 Sc (4 at 2.97 and 4 at 3.40 Å)", "Sc2": "1 N at 2.06 Å, 5 Sb (4 at 2.97 and 1 at 3.07 Å) and 4 Sc at 3.40 Å", "Sb": "5 Sc (4 at 2.97 and 1 at 3.07 Å)", "N": "5 Sc (1 at 2.06 and 4 at 2.19 Å) [NSc₅ square pyramid]"}, "lowest_mixture_of_other_formulas": [{"formula": "ScN", "space_group": "Fm-3m", "share_of_atoms": 0.5, "formation_energy_eV_per_atom": -2.18, "structure_is_from": "the Materials Project"}, {"formula": "ScSb", "space_group": "Fm-3m", "share_of_atoms": 0.5, "formation_energy_eV_per_atom": -1.121, "structure_is_from": "the Materials Project"}], "energy_above_that_mixture_meV_per_atom": 86}, "structure": {"origin_choice": 2, "cell": {"a": 4.206, "c": 8.46}, "sites": [["Sc", "2a", 0.75, 0.25, 0], ["Sc", "2c", 0.25, 0.25, 0.3156], ["Sb", "2c", 0.25, 0.25, 0.6787], ["N", "2c", 0.25, 0.25, 0.0718]], "relaxed_in": "r²SCAN", "before_relaxation": {"source": "a calculated one from the Alexandria database", "space_group": "P4/nmm", "origin_choice": 2, "cell": {"a": 4.227, "c": 8.455}, "sites": [["Sc", "2a", 0.75, 0.25, 0], ["Sc", "2c", 0.25, 0.25, 0.3153], ["Sb", "2c", 0.25, 0.25, 0.6776], ["N", "2c", 0.25, 0.25, 0.0707]]}}, "notes_on_the_results": {"notes": ["Through its 4 N, Sc1 shares edges with 4 Sc, and corners with 8 Sc (Sc–N–Sc 106 to 148°). Through its 1 N, Sc2 shares corners with 4 Sc (Sc–N–Sc 106°). That count leaves out Sb.", "No lower state came from starting with parallel spins.", "It has no gap, as the valence and conduction bands overlap, by at least 0.44 eV.", "With spin–orbit coupling it has no gap, as the valence and conduction bands overlap by at least 0.39 eV. Without it there is none, as they overlap by at least 0.44 eV. The two overlaps come from different k-points, so a change in them needn't all be the coupling's.", "Its bands, in r²SCAN, touch or overlap only slightly, and that functional can close a real gap."]}, "run_times": {"relaxation_and_ground_state": ["The learned potential PET-MAD, first guess at the structure, which DFT may not use (8 atoms): 11 s on 4 vCPUs (Intel Xeon).", "r²SCAN single point, 5 runs (8 atoms): from 7 s (216 k-points, light settings) to 14 s (64 k-points, spin-polarised) on 4 vCPUs, summing to 55 s.", "r²SCAN relaxation (8 atoms, 294 k-points, 5 steps): 14 s on 4 vCPUs (AMD EPYC).", "r²SCAN single point with band energies, 3 runs (8 atoms, 294 k-points): from 8 s (bands at 10 k-points) to 13 s (bands at 158 k-points) on 4 vCPUs (AMD EPYC), summing to 32 s.", "r²SCAN single point with band energies (8 atoms, 294 k-points, bands at 468 k-points): 9 s on 16 vCPUs (AMD EPYC).", "r²SCAN single point with density of states (8 atoms, 128 k-points, 1,024-point k-mesh for the density of states): 15 s on 4 vCPUs (AMD EPYC).", "r²SCAN+SOC single point with density of states (8 atoms, 128 k-points, 1,024-point k-mesh for the density of states): 11 s on 16 vCPUs (AMD EPYC).", "r²SCAN+SOC single point with band energies (8 atoms, 128 k-points, bands at 12 k-points): 21 s on 4 vCPUs (AMD EPYC).", "Together these used 15 vCPU-minutes."]}}